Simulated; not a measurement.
{"formula": "C4H9ClN2", "space_group": "C2/c", "property": "orbital make-up of the electronic states", "method": {"name": "r²SCAN+rVV10, with Löwdin's projections of the states", "program": "our DFT code", "known_error": "In our tests on 61 crystals, our DFT code and VASP agreed within 0.05 eV on a centre and 1 point on a share nine times in ten, but another choice of orbitals often changes a share by 10 to 60% of itself, and typically moves a centre by 0.1 eV, or by 0.3 for an early metal's d and 0.7 for a metal's p."}, "notes": ["Our DFT code projects the states on free atoms' orbitals, made orthogonal by Löwdin's method, and our own script averages over energy, so counts and shares are approximate.", "A shell's centre is the mean energy of the middle 80% of its filled states, over all its element's atoms, and its marks are the means around their 10% and 90% points. Its count includes its share of the bonds, so a formally empty shell has one too.", "What a shell has below the lowest energy that is counted, as in the 2s bands of N, O and F, is left out, so its count can be short.", "Energies are from the valence-band top, and states are counted down to −12 eV. A shell may have gaps between its marks, so its centre is a mean and needn't be a level. Weight in a distant band can pull a mark far out, and the centre too.", "The shares of the highest filled and the lowest empty state are means over any states that are degenerate with them. Those within 0.3 eV can differ, since a flatter band nearby can outweigh that state.", "The rest of the states lies in shells that aren't named, such as most elements' outer s, or in no orbital, as between the atoms.", "The remaining notes are on the crystal's structure and ground state.", "In a crystal of molecules, the gap in r²SCAN+rVV10 was typically 35 to 45% narrower than by G₀W₀ in our tests."], "values": {"filled_shells": {"C 2p": {"electrons_per_atom": 2.8, "centre_eV": -4.62, "lower_mark_eV": -9.5, "upper_mark_eV": -1.5}, "H 1s": {"electrons_per_atom": 0.6, "centre_eV": -6.31, "lower_mark_eV": -10.0, "upper_mark_eV": -2.9}, "N 2p": {"electrons_per_atom": 4.1, "centre_eV": -5.33, "lower_mark_eV": -9.6, "upper_mark_eV": -0.8}, "Cl 3p": {"electrons_per_atom": 5.7, "centre_eV": -0.48, "lower_mark_eV": -1.0, "upper_mark_eV": -0.1}}, "shares_within_0.3_eV_of_the_valence_band_top_percent": {"Cl 3p": 92, "N 2p": 4, "C 2p": 2, "H 1s": 1, "the rest": 1}, "shares_within_0.3_eV_of_the_conduction_band_bottom_percent": {"C 2p": 56, "N 2p": 30, "H 1s": 3, "the rest": 11}, "shares_of_the_highest_filled_state_percent": {"Cl 3p": 95, "N 2p": 3, "C 2p": 1, "the rest": 1}, "shares_of_the_lowest_empty_state_percent": {"C 2p": 57, "N 2p": 30, "H 1s": 2, "the rest": 11}}, "structure": {"cell": {"a": 11.5, "b": 10.603, "c": 10.693, "beta": 117.63}, "sites": [["C", "8f", 0.1087, 0.0007, 0.4352], ["C", "8f", 0.1356, 0.1245, 0.5149], ["C", "8f", 0.1856, 0.0998, 0.4087], ["C", "8f", 0.224, 0.1257, 0.667], ["H", "8f", 0.0081, 0.0155, 0.8574], ["H", "8f", 0.0541, 0.1892, 0.4841], ["H", "8f", 0.1113, 0.4437, 0.1693], ["H", "8f", 0.1073, 0.2501, 0.7012], ["H", "8f", 0.1383, 0.1542, 0.3121], ["H", "8f", 0.1426, 0.5026, 0.3346], ["H", "8f", 0.1604, 0.0821, 0.9939], ["H", "8f", 0.2099, 0.4149, 0.5516], ["H", "8f", 0.248, 0.1977, 0.8534], ["N", "8f", 0.1676, 0.4427, 0.2761], ["N", "8f", 0.1907, 0.1968, 0.7465], ["Cl", "8f", 0.0737, 0.3566, 0.9448]], "relaxed_in": "r²SCAN+rVV10", "starting_structure": "a measured one from the Crystallography Open Database"}, "ground_state": {"method": "r²SCAN+rVV10", "program": "our DFT code", "energy_above_hull_meV_per_atom": 134, "magnetic_order": "none"}, "run_times": {"this_property": ["Our DFT code, r²SCAN+rVV10 single point with density of states (64 atoms, 48 k-points, 384-point k-mesh for the density of states): 72 s on 16 vCPUs (AMD EPYC)."]}}